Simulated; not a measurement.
{"property": "capture of carriers at a defect's level", "host": "monoclinic HfO₂", "formula": "HfO2", "space_group": "P2_1/c", "defect": "C on a site of O next to an interstitial F", "symbol": "C_O–F_i", "level": "(+2/+1)", "lies_on": "site 2 of O's 2 kinds (3 Hf at a mean 2.08 Å in the crystal)", "method": "Every value is calculated by DFT, and not measured, in our plane-wave PAW DFT code. Each is under its method's name: the screened hybrid HSE06; DD-r²SCAN, which is r²SCAN with a share of 1/ε∞ = 0.22 of unscreened exact exchange; the middle-range hybrid HISS; or plain r²SCAN, whose gap is too narrow. The cell has 144 sites, on r²SCAN's lattice, with one mean-value k-point and smooth cutoffs centred on 510 eV (HSE06 and HISS) and 570 eV (DD-r²SCAN and r²SCAN). Each charge's start came from a search of many sites, shapes and spins in r²SCAN and HSE06, on an earlier build. HSE06 relaxed those starts. To find two states that a downhill path joins, one charge's structure is then given the other charge and relaxed. Each method relaxed both states at those spins, and followed each along the line through the minima, with closed shells kept unpolarised. Lower electronic states were searched for at both minima's structures, and not at the other points. The points take a looser SCF tolerance than the default, which moved a test's energy by under 0.2 meV. Where the carrier leaves its orbital on the defect, the difference of the two curves is extended as a straight line. Levels have Kumagai and Oba's correction (Phys. Rev. B 89, 195205), and count from that method's own band edges. The ions beyond the cell are added, as a second vibration that a point charge displaces, to the relaxation energies, Huang–Rhys factors, light, barriers and cross-sections. Cross-sections follow Alkauskas, Yan and Van de Walle (Phys. Rev. B 90, 075202), on each method's anharmonic curves. All take HSE06's electron–phonon coupling with the bands within 26 meV of the edge, uncorrected for the cell's charge, and a point charge's Sommerfeld factor at HSE06's harmonic mean mass. That analysis is by our own code. There is no spin–orbit coupling, dispersion term, vibrational entropy or narrowing of the gap by vibrations.", "lab_check": {"result": "This kind missed most of the marks that were set before it was compared with measurements. Only its levels passed. The figures are HSE06's, mostly for Si, Ge and GaN, and no gate oxide or silicon nitride was checked.", "levels": "Passed in HSE06 and DD-r²SCAN, and missed in the other two. 55 of 57 were found, and missed by 0.13 eV on average (10% of the gap), and by up to 0.67. DD-r²SCAN's missed by 0.13, HISS's by 0.18 and r²SCAN's by 0.28. Differences within a host missed by 0.14 eV, which is 90% of their mean size, though those over 0.2 eV had the right sign in 93% of pairs. The only three in oxides (Ga₂O₃ and ZnO) were all about 0.4 eV too shallow (34 to 71% of their depth). HSE06's gaps of GaN and AlN are 8% too narrow, and the other hybrids' 5 to 16% too wide. Oxides' gaps may be further off.", "relaxation_energies": "Missed. 20 were too large by 0.17 eV on average (53% of the measured mean), as an offset and not a factor, and the other hybrids' were larger still. In GaN about 0.07 eV of that comes from how the measured ones are defined. Changes within a host were good to 28%, and those over 0.1 eV had the right sign in 96% of pairs. Ten phonon energies were 37% too low, largely as they leave out the ions beyond the cell.", "light": "Missed. All 16 energies were too low, by 0.45 eV on average (17%; DD-r²SCAN's missed by 12% and HISS's by 11%) and by up to 1.3 in ZnO, though changes over 0.2 eV within a host all had the right sign. Ten widths in GaN were within 11% on average, but their order was unreliable.", "cross_sections": "Missed badly. 30 of 44 got a value. The 16 that release under three times their relaxation energy were off by a median factor of 10, and by up to 10⁵. The other 14 were off by a median factor of about 6,000, and by up to 10¹⁰ or more, nearly all too low, as were all 7 at attractive centres.", "barriers": "Missed. The cross-sections' own had a value for only 11, which missed by 0.02 eV on average, or as much as their size. Of the 16 classical barriers on the curves, 8 were under 0.1 eV, and the rest were 0.12 to 2.3 eV. So a high barrier or a small cross-section here doesn't show that the real capture is slow."}, "known_error": "A random sample, of 69 levels of 25 defects, was repeated in HSE06 in a cell about twice as large, at one k-point. In gaps over 2 eV the levels moved by 0.3% of the gap on average, the relaxation energies by 1.5% of their mean and the barriers by 5% of theirs. In narrower gaps those were 1.3%, 7% and 27%, the last mostly in a few cases. Cross-sections typically moved under twofold, but at worst by over 10⁵ (in Ge). By the later, fuller set of those repeats, about one in nine distances between the minima, and one in seven Huang–Rhys factors, moved by 10% or more. Searching 26 crossings in all coordinates changed their barriers by about 20% of their mean, and lowered 5 by over 0.1 eV. In a small cell, VASP's HSE06 repeated 172 sums of the two relaxation energies to 0.3% of their mean in the wider gaps, and to 0.5% in the narrower. In one more it ended in another electronic state, and was 55% higher. A barrier that rests on an extended curve is rough. Searching 61 defects again, with three times the random moves, found a lower state at 7 of their 183 stable charges (4%).", "definitions": "Q is the mass-weighted distance along the straight line from the higher charge's minimum (x = 0) to the lower's (x = 1). A charge's relaxation energy is its energy at the other's structure above its own minimum. Its phonon energy is from the cell's curvature along Q about that minimum, and its Huang–Rhys factor counts the phonons in its relaxation. A barrier on the curves is the least classical energy at which the two states meet, with the carrier at its band's edge. Tunnelling or a crossing off the line can make a real activation energy far lower, and a repulsive centre's field adds to it. Marcus's is (released − λ)²/4λ, for the mean relaxation energy λ, where the two are within twofold. A capture is inverted if it releases more than the final charge's relaxation energy. Light's energies are vertical ones, between the level and that band's edge. They're given where they lie in the gap and both charges keep the carrier on the defect, and don't show that it glows. A width is at half height, for a Gaussian. It takes one vibration along the line for all those in the cell, and so is narrower than they would give wherever soft and stiff ones both take part. A cross-section is for direct capture by many phonons alone, into one final structure, and is the coefficient over √(3kT/m), with the density-of-states mass. It leaves out capture through excited or hydrogen-like states, other vibrations, Auger capture and light, so a real one can be far larger. The carrier is taken to be in its band, though many oxides trap holes by themselves. A host's atom between the sites, with an empty site beside it, has sometimes just swung aside by about 1 Å, with its bonds whole. A small v is a vacancy.", "notes_with_values_in_HSE06_unless_they_name_another_method": ["In this host HSE06 traps a hole with no defect, about 0.11 eV from its band's edge. So a defect binds one only by as much as its level is deeper than that.", "Some of these results are doubtful; see the notes after them."], "band_gap_eV": {"HSE06": 5.72, "DD-r²SCAN": 6.58, "HISS": 6.58, "r²SCAN": 4.59}, "level_above_valence_band_eV": {"HSE06": 4.11, "DD-r²SCAN": 4.44, "HISS": 4.71, "r²SCAN": 3.15}, "distance_between_the_minima_u½Å": {"HSE06": 6.09, "DD-r²SCAN": 6.03, "HISS": 6.0, "r²SCAN": 6.06}, "longest_move_of_an_atom_Å": {"HSE06": 0.72, "DD-r²SCAN": 0.71, "HISS": 0.71, "r²SCAN": 0.72}, "part_of_each_relaxation_energy_from_ions_beyond_the_cell_eV": 0.28, "states": [{"charge": 2, "net_spin_μB": 1, "structure_in_HSE06": "One F lies 0.33 Å from a 3-fold site of O, with 3 Hf at 2.14 to 2.31 Å, 5 O at 2.52 to 2.74 Å and 1 C at 2.56 Å. One C lies between the sites, with 2 O at 1.41 Å and 2 Hf at 2.35 to 2.40 Å. Those two atoms are 2.56 Å apart.", "relaxation_energy_eV": {"HSE06": 2.54, "DD-r²SCAN": 2.55, "HISS": 2.73, "r²SCAN": 2.28}, "phonon_energy_meV": {"HSE06": 66, "DD-r²SCAN": 65, "HISS": 69, "r²SCAN": 61}, "Huang_Rhys_factor": {"HSE06": 38.0, "DD-r²SCAN": 38.0, "HISS": 39.0, "r²SCAN": 36.0}}, {"charge": 1, "net_spin_μB": 2, "structure_in_HSE06": "One F lies 0.76 Å from a 3-fold site of O, with 3 Hf at 2.18 to 2.51 Å, 5 O at 2.48 to 2.72 Å and 1 C at 2.49 Å. One C lies between the sites, with 1 O at 1.33 Å and 3 Hf at 2.30 to 2.53 Å. Those two atoms are 2.49 Å apart.", "relaxation_is_a_rough_one_from_an_extended_curve_in": "HSE06, DD-r²SCAN, HISS and r²SCAN", "relaxation_energy_eV": {"HSE06": 3.4, "DD-r²SCAN": 3.55, "HISS": 3.75, "r²SCAN": 2.82}, "phonon_energy_meV": {"HSE06": 32, "DD-r²SCAN": 33, "HISS": 34, "r²SCAN": 32}, "Huang_Rhys_factor": {"HSE06": 100.0, "DD-r²SCAN": 100.0, "HISS": 110.0, "r²SCAN": 84.0}}], "electron_capture": {"reaction": "C_O–F_i(+2) + e⁻ → C_O–F_i(+1)", "centre": "attractive", "energy_released_eV": {"HSE06": 1.61, "DD-r²SCAN": 2.14, "HISS": 1.86, "r²SCAN": 1.44}, "barrier_rests_on_an_extended_curve_in": "HSE06, DD-r²SCAN, HISS and r²SCAN", "Marcus's_barrier_eV": {"HSE06": 0.16, "DD-r²SCAN": 0.07, "HISS": 0.15, "r²SCAN": 0.12}, "absorbed_light_that_frees_the_carrier_eV": {"HSE06": 4.15, "DD-r²SCAN": 4.69, "HISS": 4.59, "r²SCAN": 3.72}, "doubts_on_the_cross_section": "An attractive centre often captures much faster through its hydrogen-like states.", "direct_multiphonon_cross_section_at_300_K_cm²": {"HSE06": 1.5e-20, "DD-r²SCAN": 1.3e-17, "HISS": 6.3e-21, "r²SCAN": 3.7e-19}, "its_range_among_the_hybrids_in_decades": 3.3, "in_HSE06": {"coupling_eV_per_u½Å": 0.035, "coupling_taken_at": "C_O–F_i(+1)", "Sommerfeld_factor_at_300_K": 21.0, "coefficient_at_300_K_cm³_per_s": 1.4e-13, "cross_section_cm²": {"150 K": "under 1e-24", "450 K": 2.6e-18}, "its_activation_energy_near_300_K_eV": 0.38}}, "hole_capture": {"reaction": "C_O–F_i(+1) + h⁺ → C_O–F_i(+2)", "centre": "repulsive", "energy_released_eV": {"HSE06": 4.11, "DD-r²SCAN": 4.44, "HISS": 4.71, "r²SCAN": 3.15}, "Marcus's_barrier_eV": {"HSE06": 0.11, "DD-r²SCAN": 0.16, "HISS": 0.17, "r²SCAN": 0.03}, "emitted_light_eV": {"HSE06": 1.57, "DD-r²SCAN": 1.89, "HISS": 1.98, "r²SCAN": 0.87}, "its_width_at_0_K_eV": {"HSE06": 0.43, "DD-r²SCAN": 0.44, "HISS": 0.44, "r²SCAN": 0.43}, "doubts_on_the_cross_section": "In r²SCAN the curves cross close to the minimum at which the coupling was taken, where a coupling that is linear in the move vanishes, so the cross-section may be off tenfold or more, mostly by being too small.", "direct_multiphonon_cross_section_at_300_K_cm²": {"HSE06": "under 1e-24", "DD-r²SCAN": "under 1e-24", "HISS": "under 1e-24", "r²SCAN": 1.3e-22}, "in_HSE06": {"coupling_eV_per_u½Å": 0.009, "coupling_taken_at": "C_O–F_i(+1)", "Sommerfeld_factor_at_300_K": 0.0014}}, "agreement_between_methods": {"the_level_lies": {"in the gap's upper half": "HSE06, DD-r²SCAN, HISS and r²SCAN"}, "the_lower_barrier_on_the_curves_is": {"the electron's": "HSE06, DD-r²SCAN and HISS", "neither, within 0.05 eV or both too high": "r²SCAN"}, "the_electron's_capture_is": {"not inverted": "HSE06, DD-r²SCAN, HISS and r²SCAN"}, "the_hole's_capture_is": {"inverted": "HSE06, DD-r²SCAN, HISS and r²SCAN"}, "range_of_λ_among_the_hybrids_as_percent_of_its_mean": 9}, "atoms_in_HSE06": {"orbital_that_takes_the_carrier": "By Löwdin's projections at x = 0.43 and one k-point, which can make like atoms differ, it has 44% on C1 (mostly p), 12% on Hf3 (mostly d) and 12% on O2 (mostly p), and 2% on the half of the atoms that is furthest from the defect.", "bonds_and_near_distances_that_change_most_Å_from_+2_to_+1": ["O2–C1 1.408 → 2.583", "Hf3–C1 2.946 → 2.295", "Hf6–O2 2.365 → 2.133", "Hf3–F1 2.308 → 2.511", "Hf4–O2 2.214 → 2.068", "O2–Hf5 2.184 → 2.057"], "columns": "atom | place at x = 0, in Å from the defect's middle | move to x = 1, in Å | moments at x = 0 and 1, in μB | Bader charges likewise", "nearest_atoms": ["F1 | -0.18 -1.05 0.70 | -0.18 -0.19 0.35 | 0.00 0.03 | -0.81 -0.82", "C1 | 0.18 1.05 -0.70 | -0.09 -0.71 -0.10 | 0.49 1.03 | 0.56 -0.01", "O1 | 0.28 0.24 -1.85 | 0.14 -0.14 -0.23 | 0.11 0.27 | -1.31 -1.33", "O2 | 0.65 2.34 -1.05 | 0.34 0.40 -0.13 | 0.11 0.05 | -1.31 -1.35", "Hf1 | 1.76 -1.95 0.80 | -0.06 0.02 0.01 | 0.01 0.03 | 2.79 2.78", "Hf2 | -1.21 0.83 1.17 | -0.03 -0.07 0.00 | 0.02 0.04 | 2.75 2.77", "Hf3 | -0.91 -1.59 -1.42 | -0.06 -0.03 0.07 | 0.01 0.17 | 2.78 2.70", "Hf4 | 2.29 1.09 -1.86 | -0.05 0.13 0.04 | 0.10 0.09 | 2.71 2.73", "O3 | -2.32 -0.34 -0.42 | -0.11 -0.05 0.05 | 0.01 0.04 | -1.40 -1.40", "O4 | 0.42 1.97 1.64 | 0.06 -0.17 -0.14 | 0.01 0.02 | -1.34 -1.35", "O5 | 0.91 -2.44 -1.12 | -0.06 -0.02 0.07 | 0.00 0.01 | -1.37 -1.37", "O6 | -2.01 2.27 -0.18 | 0.07 -0.07 -0.02 | 0.02 0.02 | -1.39 -1.40", "O7 | 0.51 -3.41 1.47 | 0.05 -0.09 -0.01 | 0.00 0.00 | -1.35 -1.35", "O8 | -0.48 0.06 3.05 | -0.07 0.09 0.10 | 0.00 0.00 | -1.35 -1.35", "Hf5 | -0.94 3.79 -1.40 | 0.15 -0.06 0.00 | 0.02 0.01 | 2.76 2.78", "Hf6 | 1.66 3.35 0.84 | -0.01 -0.03 -0.07 | 0.01 0.01 | 2.78 2.77"]}, "curves_in_HSE06": {"columns": "x | Q in u½Å | the cell's energy in eV above its own minimum, of C_O–F_i(+2) | of C_O–F_i(+1). Brackets mark a point that the curve leaves out, as one charge's electrons are changing their state there or before it, and a dash one that wasn't obtained.", "points": ["-0.28 | -1.71 | 2.673 | (4.063)", "-0.23 | -1.37 | 1.451 | (2.842)", "-0.16 | -0.98 | 0.618 | (2.010)", "-0.13 | -0.78 | 0.357 | (1.749)", "0.00 | 0.00 | 0.000 | (1.392)", "0.14 | 0.87 | 0.211 | (1.598)", "0.29 | 1.74 | 0.593 | (1.772)", "0.43 | 2.61 | 0.971 | 1.296", "0.57 | 3.48 | 1.313 | 0.757", "0.71 | 4.35 | 1.630 | 0.345", "0.86 | 5.22 | 1.938 | 0.089", "1.00 | 6.09 | 2.256 | 0.000", "1.18 | 7.19 | 2.799 | 0.157", "1.35 | 8.22 | 3.582 | 0.625", "1.51 | 9.20 | 4.664 | 1.429", "1.67 | 10.16 | 6.110 | 2.632"]}, "host_crystal": {"primitive_cell_Å": ["5.1136 0.0000 -0.0068", "0.0000 5.1816 0.0000", "-0.8647 0.0000 5.2237"], "supercell_matrix": [[-1, 2, -1], [1, 2, 1], [2, -1, -1]], "nearest_image_Å": 12.4, "means_over_directions_in_r²SCAN": {"optical_permittivity": 4.55, "static_permittivity": 17.6, "mean_longitudinal_optical_phonon_meV": 83}, "masses_of_one_band_and_valley_in_HSE06": {"electron": {"density_of_states": 1.6, "harmonic_mean": 1.3}, "hole": {"density_of_states": 3.1, "harmonic_mean": 2.7}}}, "notes_on_the_results": {"notes_with_values_in_HSE06_unless_they_name_another_method": ["In C_O–F_i(+2), C has left its site.", "The search for starts, in HSE06 or r²SCAN, met a state well under its own lowest C_O–F_i(+2), at this charge or another, in which the host had rearranged further or another defect had formed. That state wasn't taken as a start.", "In C_O–F_i(+2) an atom has taken another's site.", "In C_O–F_i(+1), C has left its site.", "The search for starts, in HSE06 or r²SCAN, met a state well under its own lowest C_O–F_i(+1), at this charge or another, in which the host had rearranged further or another defect had formed. That state wasn't taken as a start.", "When the search's C_O–F_i(+2), which is 1.24 eV above the lowest, was given an electron, it relaxed to a state 2.30 eV above the lowest C_O–F_i(+1).", "In HSE06 the carrier changes its orbital on the defect between the minima. The curves keep to one orbital, so barriers beyond that change are less sure.", "In HSE06, DD-r²SCAN, HISS and r²SCAN an atom moves by over 0.6 Å, so one straight vibration describes the change only roughly."]}, "run_times": ["HSE06 relaxation and search for lower electronic states in our DFT code, 4 runs (145 atoms): 37 to 60 s each on one H100.", "HSE06 in our DFT code: both charges' relaxations, the points of both curves, and the searches for lower electronic states (145 atoms): 387 s on one H100.", "HSE06 relaxation of the perfect supercell, and band edges in the primitive cell, in our DFT code (144 atoms): 19 s on one H200.", "HSE06 electron–phonon couplings with the band edges in our DFT code (145 atoms): 108 s on one H100.", "DD-r²SCAN in our DFT code: both charges' relaxations, the points of both curves, and the searches for lower electronic states (145 atoms): 629 s on one H100.", "DD-r²SCAN relaxation of the perfect supercell, and band edges in the primitive cell, in our DFT code (144 atoms): 26 s on one H200.", "HISS in our DFT code: both charges' relaxations, the points of both curves, and the searches for lower electronic states (145 atoms): 460 s on one H100.", "HISS relaxation of the perfect supercell, and band edges in the primitive cell, in our DFT code (144 atoms): 49 s on one H200.", "r²SCAN in our DFT code: both charges' relaxations, the points of both curves, and the searches for lower electronic states (145 atoms): 2,676 s on 32 vCPUs (Intel Xeon Platinum 8488C).", "r²SCAN relaxation of the perfect supercell, and band edges in the primitive cell, in our DFT code (144 atoms): 21 s on 32 vCPUs (AMD EPYC)."]}